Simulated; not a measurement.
{"formula": "Mg2AgGa2Al2", "space_group": "C2/m", "property": "Bader charges", "method": {"name": "r²SCAN, with Bader's analysis of the density", "program": "our DFT code", "known_error": "In our tests on over 100 crystals, our DFT code's and VASP's mean charges of an element differed by 0.01 e in the median, and by about 0.3 e at most, in perchlorates, where our DFT code's match a calculation with all the electrons."}, "notes": ["A Bader charge is not an oxidation state: in a salt it's usually smaller, and in an alloy it also counts how the atoms share the space.", "Our own script averages the atoms' charges, and gives any maximum of the density on a bond between two like atoms of a non-metal or metalloid to those atoms.", "Electrons between the atoms, as in an electride, count as an atom's unless the density has a maximum there."], "values": {"mean_charges_e": {"Mg": 1.52, "Ag": -1.71, "Ga": -1.33, "Al": 0.67}, "mean_basin_volumes_Å3": {"Mg": 7.6, "Ag": 31.6, "Ga": 27.7, "Al": 16.1}}, "structure": {"cell": {"a": 11.181, "b": 4.115, "c": 6.344, "beta": 112.94}, "sites": [["Mg", "4i", 0.3888, 0, 0.6591], ["Ag", "2a", 0, 0, 0], ["Ga", "4i", 0.1068, 0, 0.6815], ["Al", "4i", 0.2492, 0, 0.1534]], "relaxed_in": "r²SCAN", "starting_structure": "a calculated one from the Alexandria database"}, "ground_state": {"method": "r²SCAN", "program": "our DFT code", "energy_above_hull_meV_per_atom": 118, "magnetic_order": "none"}, "run_times": {"this_property": ["Our DFT code, r²SCAN single point with Bader charges (7 atoms, 672 k-points): 16 s on 16 vCPUs (Intel Xeon)."]}}